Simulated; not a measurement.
{"step": "Ti(CH3)Cl* → Ti(CH3)* + Cl*", "face": "Ti₅Si₃(0001)", "about": "Part of a network of reactions for the thermal atomic layer deposition of Ti5Si3 on itself. The slab was cut from the crystal at rev-vdW-DF2's lattice (a = 7.444, c = 5.105 Å), and is 7.7 Å thick, with its lowest 53% of atoms held and Si and Ti outermost. In rev-vdW-DF2 it had the lowest surface energy of 13 endings of 3 low-index faces that aren't polar, each in its smallest cell, at chemical potentials midway between those of the film's equilibria with its two neighbouring solids. It's a magnet in rev-vdW-DF2, with up to 0.3 μB on an atom, and the learned potentials that proposed its structures take no spin. In rev-vdW-DF2's tests of this slab with Cl, CO and an adatom, a finer k-mesh than the energies' moved an energy of adsorption by up to 0.005 eV (0.2%), and more held layers by 0.08 eV (3.8%), where the percentages are of those energies' mean size. The moments lie in the slab's held underside, and the calculated crystal has none. They vary by a few μB a cell with the method and the k-mesh, at little cost in energy. r²SCAN+rVV10 would make the clean slab a stronger magnet, and 10 meV an atom lower than without spin, but that state isn't used.", "method": "Plane-wave PAW DFT in our DFT code. rev-vdW-DF2 made the structures and vibrations, from starts that learned potentials proposed, and r²SCAN+rVV10, optB88-vdW and RPBE are single points on those structures. optB88-vdW is close kin to rev-vdW-DF2, so their agreement shows little, and RPBE has no dispersion, so it binds large fragments too weakly. A star marks what is adsorbed. Each fragment is alone in its cell on a clean face, where a film that grows is crowded and rough. Energies are electronic, with no zero-point energy unless they say so. The slab is Ti54Si36, with its lowest 48 atoms held, in a cell of 1.44 nm² by 25 Å, with a dipole correction. Its k-mesh is 2×2 shifted for structures and 3×3 shifted for energies, which are extrapolated from a Gaussian smearing of 0.2 eV. Each energy had a search for lower electronic states. rev-vdW-DF2's also tested for a magnet, and the other methods have spin only where it found one. Wavenumbers are with the slab held still, so by the reduced mass the stretch of a bond to one of its atoms is too low, by up to about half where that atom is much the lighter. Reactants and products are each at their lowest found, and apart, from runs that aren't among those timed here. Atoms count as bonded within 1.22 times the sum of their covalent radii plus 0.1 Å, and hollows of different stacking aren't told apart.", "search": "The learned potential PET-MAD began 18 scans and 40 guesses with the bonds half made, and refined the lowest, which it also tried at 24 other places. Another learned potential climbed from 32 copies of the lowest tops. DFT tried 1 of the lowest paths, and a lower one may exist. Moves between sites and conformers are taken to be faster than the step. One calculator jumped between all these structures, which is the likely cause of any warning on its trajectory's energy.", "known_errors": ["Against 15 barriers of small molecules on Ru, Rh, Ir and NiAl, derived from measurements (three are those of functionals that match molecular beams, one of them RPBE), the mean absolute error was 0.41 eV (46% of the mean size) in rev-vdW-DF2, 0.50 (55%) in r²SCAN+rVV10, 0.35 (39%) in optB88-vdW and 0.16 (18%) in RPBE. On average rev-vdW-DF2 put the 7 from the gas 0.56 eV (77%) too low, the 5 splittings on the surface 0.29 eV (31%) too low and the 3 recombinations 0.28 eV (22%) too high. In rev-vdW-DF2, 29 differences between them of over 0.2 eV (0.87 on average) were 58% off, and 86% had the right sign. So rev-vdW-DF2 missed our pass mark (0.2 eV and 25%, with differences under 50% off and 85% right in sign). RPBE met it. Trends between faces are barely tested. No measured case had a halogen, a precursor or a large ligand, or was on Mo or a silicide.", "In all 26 whole reactions that were checked against tabulated enthalpies (of metal halides, carbonyls and RuO₄), all four methods put the way from the gaseous precursor to the film too far uphill, by a mean 1.6 to 1.9 eV a molecule (47% to 57% of the mean size). Their spread doesn't show this error, and how it's shared among the steps is unknown.", "A random 162 steps were searched again on PET-MAD alone, about three times as hard and from another seed. In rev-vdW-DF2 its top was over 0.1 eV lower (about 14% of a typical barrier) in 24, and that much higher in 11. Only 10 of the lower ones were converged saddles that lead to the products, and those were at most 0.5 eV lower.", "As a test of the program alone, VASP made r²SCAN+rVV10 single points on the same structures for 1099 steps of smaller fragments without spin. Its barriers differed from our DFT code's by a mean 0.004 eV (0.6% of their mean size), and by at most 0.03."], "outcome": "The top is a saddle that was converged on DFT's forces, with a negative curvature along its mode. DFT relaxations from its two sides gave the structures before and after it. Those could stop at 0.05 eV/Å, so either may be a shelf and no true minimum.", "top_above_the_reactants_eV": {"rev-vdW-DF2": 0.41, "r²SCAN+rVV10": 0.46, "optB88-vdW": 0.4, "RPBE": 0.46, "range": "0.06 eV, 14% of their mean size (0.06 eV without RPBE)"}, "reaction_energy_eV": {"rev-vdW-DF2": -0.43, "r²SCAN+rVV10": -0.42, "optB88-vdW": -0.39, "RPBE": -0.29, "range": "0.14 eV, 37% of their mean size (0.04 eV without RPBE)", "signs": "agree"}, "rates": {"about": "By transition-state theory, at kT/h over the highest in free energy of the top and the two sides, with no tunnelling, diffusion or count of equivalent paths. Where two fragments meet, a constant is per site, and is to be multiplied by both coverages. The adsorbate's atoms vibrate harmonically on a rigid slab, with imaginary modes and those under 50 cm⁻¹ raised to that, which understates the entropy of what is loosely bound.", "°C": [200, 300, 400], "forward": {"rev-vdW-DF2_zero_point_change_to_the_top_eV": -0.01, "rev-vdW-DF2_prefactor_over_the_top_at_300_°C_per_s": "2.8e+12", "log10_rate_constant_per_s": {"rev-vdW-DF2": [8.1, 8.9, 9.4], "r²SCAN+rVV10": [7.6, 8.5, 9.1], "optB88-vdW": [8.3, 9.0, 9.5], "RPBE": [7.7, 8.5, 9.1], "range": [0.7, 0.5, 0.4], "range_without_RPBE": [0.7, 0.5, 0.4]}}, "backward": {"rev-vdW-DF2_zero_point_change_to_the_top_eV": -0.01, "rev-vdW-DF2_prefactor_over_the_top_at_300_°C_per_s": "6.4e+12", "log10_rate_constant_per_s": {"rev-vdW-DF2": [3.9, 5.5, 6.6], "r²SCAN+rVV10": [3.5, 5.2, 6.3], "optB88-vdW": [4.4, 5.9, 6.9], "RPBE": [4.9, 6.3, 7.3], "range": [1.4, 1.1, 1.0], "range_without_RPBE": [0.9, 0.7, 0.6]}}}, "in_rev-vdW-DF2": {"apart": {"Ti(CH3)Cl*": "Ti to 3 Si and 3 Ti; C to 1 Ti; Cl to 1 Ti", "Ti(CH3)*": "Ti to 3 Si and 4 Ti; C to 1 Ti", "Cl*": "Cl to 3 Ti"}, "along_the_path": {"before": {"eV_against_the_top_on_the_structures_mesh": -0.4, "parting_Ti1–Cl6_Å": 2.41, "bonded": "Ti to 3 Si and 3 Ti; C to 1 Ti; Cl to 1 Ti"}, "top": {"eV_against_the_top_on_the_structures_mesh": 0.0, "parting_Ti1–Cl6_Å": 2.86, "bonded": "Ti to 3 Si and 4 Ti; C to 1 Ti; Cl to 1 Ti"}, "after": {"eV_against_the_top_on_the_structures_mesh": -0.81, "parting_Ti1–Cl6_Å": 4.34, "bonded": "Ti to 3 Si and 4 Ti; C to 1 Ti; Cl to 3 Ti"}}, "at_the_top": {"bonds_to_the_slab_Å": {"Ti1–Ti(s)": [2.54, 2.86, 3.09, 3.41], "Ti1–Si(s)": [2.59, 2.68, 2.7], "C2–Ti(s)": [2.29], "Cl6–Ti(s)": [2.46]}, "own_bonds_Å": {"Ti1–C2": 2.25, "C2–H3": 1.11, "C2–H4": 1.1, "C2–H5": 1.12, "Ti1–Cl6": 2.86}, "bader_charge_e": -0.14, "bader_charges_e": {"Ti1": 1.15, "C2": -0.55, "H3": -0.03, "H4": 0.02, "H5": -0.01, "Cl6": -0.72}, "work_function_eV": {"clean": 4.54, "with_it": 4.3}, "d_band_centre_of_the_bonded_atoms_when_clean_eV": 1.02, "moment_of_the_cell_μB": {"clean": 2.07, "with_it": 1.33}, "largest_move_of_a_slab_atom_Å": 0.41, "wavenumbers_cm-1": "85i 86 127 141 151 186 214 226 284 394 518 571 1180 1320 1373 2774 2843 2974", "structure_Å": "Ti1 0.00 0.00 1.23; C2 -1.88 0.68 2.28; H3 -1.54 -0.11 3.00; H4 -1.71 1.66 2.73; H5 -2.99 0.52 2.26; Cl6 1.38 2.39 1.99; Ti(s) 0.13 -0.31 -1.28; Ti(s) 2.22 1.61 -0.18; Ti(s) 0.62 -3.03 -0.19; Ti(s) -2.53 0.69 0.08; Si(s) 2.22 -1.07 0.12; Si(s) -1.68 -1.71 0.03; Si(s) -0.37 1.99 -0.39"}}, "doubts": ["Some of these results are doubtful; see the notes after them."], "notes_on_the_results": {"doubts": ["Ti(CH3)Cl* has no spin in r²SCAN+rVV10, which would make the slab a stronger magnet. Its energy includes rev-vdW-DF2's change with spin less the clean slab's, of -0.04 eV.", "Ti(CH3)Cl* had the program's warning on its electronic state: unconfirmed state.", "Ti(CH3)* has no spin in r²SCAN+rVV10, which would make the slab a stronger magnet. Its energy includes rev-vdW-DF2's change with spin less the clean slab's, of -0.05 eV.", "Ti(CH3)* had the program's warning on its electronic state: changed order, unconfirmed state.", "Cl* has no spin in r²SCAN+rVV10, which would make the slab a stronger magnet. Its energy includes rev-vdW-DF2's change with spin less the clean slab's, of -0.03 eV.", "Cl* had the program's warning on its electronic state: unconfirmed state.", "The top has no spin in r²SCAN+rVV10, which would make the slab a stronger magnet. Its energy includes rev-vdW-DF2's change with spin less the clean slab's, of -0.04 eV."]}, "run_times": ["a search for a fragment's poses with the learned potential PET-MAD (96 atoms): 611 s on 16 vCPUs (AMD EPYC).", "a search for a step's saddles with the learned potential PET-MAD (96 atoms): 1,168 s on 16 vCPUs (Intel Xeon).", "rev-vdW-DF2 search for a saddle and its ends in our DFT code, with the learned potential PET-MAD choosing the steps (96 atoms): 928 s on 16 vCPUs (AMD EPYC).", "rev-vdW-DF2 relaxation of a slab in our DFT code (90 atoms): 360 s on 16 vCPUs (AMD EPYC).", "rev-vdW-DF2 single point on a slab in our DFT code, with a search for lower electronic states, 5 runs (90 to 96 atoms): 38 to 9,352 s each on 16 vCPUs (AMD EPYC, Intel Xeon).", "r²SCAN+rVV10 single point on a slab in our DFT code, with a search for lower electronic states, 2 runs (90 to 96 atoms): 203 to 334 s each on 16 vCPUs (AMD EPYC, Intel Xeon).", "optB88-vdW single point on a slab in our DFT code, with a search for lower electronic states, 2 runs (90 to 96 atoms): 889 to 1,187 s each on 16 vCPUs (AMD EPYC).", "RPBE single point on a slab in our DFT code, with a search for lower electronic states, 2 runs (90 to 96 atoms): 1,175 to 2,753 s each on 16 vCPUs (AMD EPYC, Intel Xeon).", "searches for saddles and their ends with a learned potential, and not DFT (96 atoms): 19 s on one shared H100.", "rev-vdW-DF2 force constants of an adsorbate by finite differences in our DFT code (96 atoms): 2,497 s on 16 vCPUs (Intel Xeon)."]}